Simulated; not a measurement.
{"formula": "MnPu2N2Te2", "space_group": "C2/m", "property": "plasma frequency and Fermi velocity", "method": {"name": "r²SCAN", "program": "The DFT code and BoltzTraP2 26.3.1", "known_error": "In our tests on 28 metals, its plasma frequencies missed the measured ones by 13% in the median and were mostly too high, most of all in the magnets Fe and FeSn, at 1.7 and 2.6 times the measured."}, "notes": ["BoltzTraP2 interpolated the bands from 1031 irreducible k-points. The sums over the Fermi surface are at 300 K, without spin–orbit coupling. The plasma frequency is Drude's, unscreened. All electrons are taken to have one mean free path λ, which isn't calculated. Correlations that make electrons heavier are left out.", "In reality an actinide's 5f bands are much changed by spin–orbit coupling and by correlation, which are left out, so these figures are only a rough guide wherever those bands reach the Fermi level.", "These are the figures of the magnetic order that is given, and can change much with that order.", "The remaining notes are on the crystal's structure and ground state.", "A partly filled 5f shell has several states in r²SCAN, and a calculation can end in one that is up to 0.1 eV per atom above the lowest, with another gap and another ranking of the magnetic orders. In our tests, r²SCAN's volumes for metals with moments on plutonium ran from 6% too small to 10% too large.", "The ground state's moments on plutonium are the spins alone, without the orbital moments that spin–orbit coupling brings. The real moments on plutonium, and their order, may be quite different, and in many such metals they vanish.", "DFT can miss strong correlation in the 5f bands of plutonium, so the real states at the Fermi level may be quite different.", "r²SCAN can give a metal moments that are too large, or that the real one lacks, and can choose the wrong order."], "values": {"plasma_frequency_eV": 0.65, "rms_fermi_velocity_1e5_m_per_s": 0.96, "resistivity_times_mean_free_path_1e-16_ohm_m2": 136, "lowest_plasma_frequency_eV": 0.41, "highest_plasma_frequency_eV": 0.78, "resistivity_times_mean_free_path_along_best_axis_1e-16_ohm_m2": 90.6, "resistivity_times_mean_free_path_along_worst_axis_1e-16_ohm_m2": 335, "spin_polarisation_of_current_percent": 100}, "structure": {"cell": {"a": 11.431, "b": 3.899, "c": 7.612, "beta": 122.35}, "sites": [["Mn", "2a", 0, 0, 0], ["Pu", "4i", 0.1931, 0, 0.7771], ["N", "4i", 0.1926, 0, 0.0695], ["Te", "4i", 0.4295, 0, 0.6631]], "relaxed_in": "r²SCAN", "starting_structure": "a calculated one from the Alexandria database"}, "ground_state": {"method": "r²SCAN", "program": "dft", "energy_above_hull_meV_per_atom": 0, "magnetic_order": "ferromagnetic"}, "notes_on_the_results": {"notes": ["The plasma frequency is 0.78 eV at 12° from c, 0.71 along b and 0.41 at 12° from the normal to the bc plane, with a root mean square of 0.65.", "The resistivity times λ is 90.6 × 10⁻¹⁶ Ω m² along b, 125 at 14° from c and 335 at 14° from the normal to the bc plane, with a harmonic mean of 136.", "The mean plasma frequency is 0.65 eV for the majority spin and 0.00 eV for the minority spin, which add in squares. In these sums the two spins have 0.36 and 0.00 states per eV and atom. With one relaxation time, the current's spin polarisation is 100%, in favour of the majority spin."]}, "run_times": {"this_property": ["r²SCAN single point with band energies, 6 runs (7 atoms, 675 k-points, spin-polarised): from 80 s (bands at 148 k-points) to 2.8 min (bands at 432 k-points) on 16 vCPUs (Intel Xeon), summing to 12 min.", "BoltzTraP2, band interpolation and Boltzmann transport, 3 runs (7 atoms, 8 bands): from 4 s (148 irreducible k-points) to 5 s (1,031 irreducible k-points) on 4 vCPUs (AMD EPYC), summing to 13 s.", "Together these used 3.1 vCPU-hours."]}}